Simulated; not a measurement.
{"formula": "K2LiInAs2", "space_group": "Cmce", "property": "point defect", "of": {"defect": "Li vacancy"}, "method": {"name": "HSE06 supercell at one k-point, with the atoms held where r²SCAN+rVV10 left them after a search in PBEsol, and corrected for its size", "program": "VASP 6.6.1, with our DFT code for the band gap and the permittivities, and pydefect 0.10.1 for the correction"}, "notes": ["Charges from +1 to −1 were calculated, in a supercell of 48 atoms whose images lie 11.9 Å apart. There, at one mean-value k-point, away from Γ, VASP relaxed six defect structures with PBEsol, and then, with r²SCAN+rVV10, the best at each charge that the defect held. A relaxation stops, often at its first step in the second functional, once it is predicted to gain under 4 meV more in the first or 8 meV in the second, and that gain is counted. One that runs out of steps may have up to 50 meV left. The size correction (after Kumagai and Oba) uses a static permittivity of 9.0 to 14.0 by axis.", "A shallow level's depth isn't the hybrid's own, since the model takes its mass and permittivity from the study in r²SCAN.", "The remaining notes are on the crystal's structure and ground state.", "The gap in r²SCAN+rVV10 is typically 20 to 30% too narrow, by our tests."], "caution": "Some of these results are doubtful; see the notes after them.", "values": {"host_band_gap_eV": 1.42, "stable_charges": [0, -1], "transition_levels": [{"charges": "0/-1", "above_valence_band_eV": 0.07, "below_conduction_band_eV": 1.35, "kind": "shallow acceptor"}]}, "structure": {"cell": {"a": 12.818, "b": 15.461, "c": 6.367}, "sites": [["K", "8e", 0.25, 0.1766, 0.25], ["K", "8f", 0, 0.1741, 0.7263], ["Li", "8d", 0.3805, 0, 0], ["In", "8d", 0.1319, 0, 0], ["As", "8e", 0.25, 0.3987, 0.25], ["As", "8f", 0, 0.0984, 0.2312]], "relaxed_in": "r²SCAN+rVV10", "starting_structure": "a measured one from the Crystallography Open Database"}, "ground_state": {"method": "r²SCAN+rVV10", "program": "our DFT code", "energy_above_hull_meV_per_atom": 0, "magnetic_order": "none"}, "notes_on_the_results": {"notes": ["VASP then ran HSE06 on two of the defect's structures and on the perfect cell, with the atoms held. Those are the states that were stable in r²SCAN or might become so, and the hybrid hasn't tested any other charge. The valence-band top is the perfect cell's highest level, moved by r²SCAN's step from its k-point to the true top, and the gap of 1.4 eV is HSE06's by our DFT code.", "As the Fermi level rises through the gap, the defect's charge goes from 0 to −1. (0/−1) is shallow: no deeper state of its hole was found, and a hydrogen-like model with a calculated band mass of 0.65 free-electron masses binds it by roughly 0.066 eV. No positive state was found to be stable in the gap.", "Counting from the valence-band top, the study from r²SCAN+rVV10's energies, in the same gap, has (0/−1) shallow, about 0.066 eV from the valence-band top by a hydrogen-like model.", "At a charge of −1, its 4 nearest As (at first 2.75 to 2.79 Å away) move about 0.1 Å outwards, its nearest Li (at first 3.06 Å away) moves about 0.1 Å inwards, and its 3 nearest In (at first 3.19 Å away) move about 0.05 Å inwards.", "In HSE06 some of the charge is in a band at a charge of 0, so that state is left out.", "These further numbers aren't settled. A state at a charge of 0 isn't counted, since some of the charge is in a band. If it is counted, then by HSE06's own states, at 0 and −1, (0/−1) lies 0.05 eV above the valence-band top. The energy of so spread a hole depends on the cell. At its one k-point, the perfect crystal's highest filled level lies 0.39 eV below the valence-band top, and the hole gains up to 0.10 eV by exchange with itself."], "on_the_method": {"known_error": "This sort of defect wasn't checked systematically, but donors' levels deeper than 0.1 eV were 0.3 eV from measured ones on average, and anion vacancies' 0.5 eV."}}, "run_times": {"this_property": ["Our DFT code, r²SCAN single point (24 atoms, 16 k-points): 22 s on 4 vCPUs (AMD EPYC).", "Our DFT code, r²SCAN single point (24 atoms, 72 k-points): 12 s on 16 vCPUs (AMD EPYC).", "Our DFT code, r²SCAN single point with band energies (24 atoms, 16 k-points, bands at 31 k-points): 12 s on 16 vCPUs (AMD EPYC).", "Our DFT code, r²SCAN single point with band energies, 3 runs (24 atoms, 16 k-points): from 27 s (bands at 9 k-points) to 31 s (bands at 5 k-points) on 4 vCPUs (AMD EPYC), summing to 86 s.", "Our DFT code, HSE06 single point with band energies (24 atoms, 45 k-points, bands at 1 k-point): 5.1 min on 32 vCPUs (AMD EPYC).", "Our DFT code, r²SCAN single point with band energies (24 atoms, 45 k-points, bands at 4 k-points): 12 s on 16 vCPUs (AMD EPYC).", "Our DFT code, r²SCAN DFPT Γ-point phonons, permittivity and Born charges with their ground state (24 atoms, 45 k-points, further k-points of its own for the field's response): 2.9 min on 16 vCPUs (AMD EPYC).", "pydefect, finite-size charge corrections, 6 runs: 2 to 3 s each on 4 vCPUs, summing to 14 s.", "Its runs, timed or not, include those on the perfect crystal, and the semilocal search for the defect's structures."]}}